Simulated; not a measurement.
{"formula": "Mg3V2O8", "space_group": "R-3m", "property": "point defect", "of": {"defect": "N on O's site", "site": ["O", "18h", 0.154, 0.846, 0.5824]}, "method": {"name": "r²SCAN supercell at one k-point, searched from several starting structures in PBEsol, corrected for its size, and set against HSE06's band edges", "program": "VASP 6.6.1, with our DFT code for the band edges and the permittivity, and pydefect 0.10.1 for the correction", "known_error": "Twenty-four acceptors' levels were 0.26 eV from measured ones on average, and mostly too deep, and localised holes were up to 0.8 eV too deep; formation energies were 0.5 eV off for Schottky and Frenkel pairs, nearly all in halides, and a like calculation of neutral oxygen vacancies was 0.8 eV off."}, "notes": ["N₂ and O₂ are taken as no richer than at 1000 K and 1 bar, and all else is at 0 K.", "The remaining notes are on the crystal's structure and ground state.", "In our tests on thirteen oxides of pentavalent V, the gap in r²SCAN was from 13% narrower than the measured one to 30% wider, and more often wider."], "caution": "Some of these results are doubtful; see the notes after them.", "structure": {"cell": {"a": 5.992, "c": 13.728}, "sites": [["Mg", "9d", 0.5, 0, 0.5], ["V", "6c", 0, 0, 0.3759], ["O", "6c", 0, 0, 0.2445], ["O", "18h", 0.154, 0.846, 0.5824]], "relaxed_in": "r²SCAN", "starting_structure": "a calculated one from the Materials Project"}, "values": {"host_band_gap_eV": 4.98, "stable_charges": [3, 2, 1, 0, -1], "transition_levels": [{"charges": "+3/+2", "above_valence_band_eV": 0.88, "below_conduction_band_eV": 4.1}, {"charges": "+2/+1", "above_valence_band_eV": 1.05, "below_conduction_band_eV": 3.93}, {"charges": "+1/0", "above_valence_band_eV": null, "below_conduction_band_eV": null}, {"charges": "0/-1", "above_valence_band_eV": 2.66, "below_conduction_band_eV": 2.31, "kind": "hole localised at the defect"}], "formation_energy_with_fermi_level_at_valence_band_top_eV": {"+3": -0.01, "+2": 0.87, "+1": 1.92, "0": 3.39, "-1": 6.05}, "formation_energy_with_fermi_level_in_mid_gap_eV": 3.39, "growth_for_these_energies": {"favours_the_defect": "most", "chemical_potentials_from_elements_at_0_K_eV": {"N": -1.03, "O": -2.57}, "in_equilibrium_with": ["N₂ gas at 1000 K and 1 bar", "solid MgO from the Materials Project", "solid MgVO₃ from the Materials Project"]}, "unpaired_electrons": {"+3": 0, "+2": 1, "+1": 0, "0": 1, "-1": 0}, "capture_of_a_carrier": {"charge_before": 0, "captures": "electron", "zero_phonon_line_eV": 2.31, "relaxation_energy_eV": 0.84, "mean_phonon_energy_meV": 83, "huang_rhys_factor": 10.1, "classical_barrier_to_nonradiative_capture_eV": 0.64, "emission_peak_if_radiative_eV": 1.47, "emission_width_at_300_K_eV": 0.65}}, "ground_state": {"method": "r²SCAN", "program": "our DFT code", "energy_above_hull_meV_per_atom": 19, "magnetic_order": "none"}, "notes_on_the_results": {"notes": ["Charges from +3 to −1 were calculated, in a supercell of 78 atoms whose images lie 9.8 Å apart. There, at one mean-value k-point, away from Γ, VASP relaxed 18 defect structures with PBEsol, and then, with r²SCAN, the best at each charge that the defect held. A relaxation stops, often at its first step in the second functional, once it is predicted to gain under 4 meV more in the first or 8 meV in the second, and that gain is counted. One that runs out of steps may have up to 50 meV left. The size correction (after Kumagai and Oba) uses a static permittivity of 8.4 to 9.3 by axis. Of two sites it is on the one that is lowest at a charge of −1, by 0.00 eV in PBEsol. Its other charges were started only there, and on another site its levels may differ.", "Aligned by the mean electrostatic potential, HSE06's valence-band top lies 0.74 eV below r²SCAN's, and its conduction-band bottom 0.54 eV above r²SCAN's, whose gap is 3.69 eV with the supercell's settings. Unless it is said below, a deep level stays put while those edges move, so its depth changes by that edge's shift.", "The level (+1/0) isn't settled, since if the localised hole comes out too deep, it comes out too near the valence band. The crossing (+1/−1) doesn't depend on that, and lies 2.07 eV above the valence-band top. At the level (0/−1) the hole is localised on and around one N (one with 2 Mg and 1 V neighbours). Its energy is taken from the orbital that it empties, in the distorted cell with that orbital filled, since r²SCAN would spread it out, and moves with the valence-band top from r²SCAN to HSE06.", "At a charge of −1, it has 1 V at 1.67 Å, where O had 1 V at 1.70 Å. At a charge of +1, it has 1 O at 1.47 Å and 1 V at 1.83 Å, where O had 1 V at 1.70 Å, and lies 0.6 Å off the site. At a charge of +2, with one unpaired electron and 62% of the atoms' spin on one N, it has 1 O at 1.39 Å, where O had 1 V at 1.70 Å (of which 1 V is now 1.95 Å away), and lies 0.7 Å off the site. At a charge of +3, it has 2 O at 1.44 Å, where O had 1 V at 1.70 Å (of which 1 V is now 2.05 Å away), and lies 1.1 Å off the site, and 2 O atoms have moved 0.7 Å towards the defect's site. At a charge of 0 the defect has the localised hole. 50% of its orbital is on one N, with 24% on one V and 6% on one O nearby. The N's bond to V, of 1.67 Å, lengthens by 0.09 Å, and its 2 bonds to Mg, of 2.12 Å, lengthen by 0.05 Å.", "At a charge of 0 the defect can capture an electron from the conduction-band bottom, which frees 2.31 eV. The atoms then move, by 1.2 amu^½ Å in mass-weighted distance, and give 0.84 eV to phonons, so the emission peaks at 1.47 eV. Of that relaxation, 0.35 eV is the correction for the cell's size, mostly for the ions' polarisation beyond it. The motion and its forces are only those within the cell. By the forces that set off that motion, the phonons' mean energy is 83 meV, and so the Huang–Rhys factor is 10. That makes the band 0.62 eV wide at half its height in the cold, and 0.65 eV at 300 K. The two states' parabolas cross 0.64 eV up, which is the classical barrier to capture without light. Any error in HSE06's gap passes into these energies. Stiff modes rule the phonons' mean energy, so the Huang–Rhys factor is a lower bound. The electron is taken from its band's edge, though by this method it first traps itself in this crystal, by 0.84 eV, which would lower the zero-phonon line by as much. In our tests in GaN, this method's emission peaks were 0.15 to 0.9 eV too low.", "By this method a hole also traps itself in the perfect crystal, by 0.52 eV, so no more than the rest of its depth binds it to the defect.", "These numbers aren't settled, and are only for information. Counted from the valence-band top, the runs put the level (+1/0) at 1.47 eV.", "The size correction reaches 2.0 eV, so the energy at a charge of +3 is less sure. The charge +2 is stable by only 0.09 eV, which is within this method's error, so it may not be stable at all. Only the nearest neighbours are listed, so longer bonds may be left out. In such a compound of V, HSE06's gap may be too wide as well as too narrow, and the levels' depths err with it. The edges' error also passes into the formation energies of charged states, and of those with a shallow or localised carrier.", "The remaining notes are on the crystal's structure and ground state.", "The crystal lies 19 meV per atom above another structure of this formula, one from the Materials Project in space group Cmce."]}, "run_times": {"this_property": ["Our DFT code, r²SCAN single point (13 atoms, 4×4×4 k-mesh): 5 s on 4 vCPUs (AMD EPYC).", "Our DFT code, HSE06 single point with band energies (13 atoms, 50 k-points, bands at 4 k-points): 32 s on 16 vCPUs (AMD EPYC).", "Our DFT code, r²SCAN single point with band energies (13 atoms, 5×5×5 k-mesh, bands at 4 k-points): 6 s on 4 vCPUs (AMD EPYC).", "Our DFT code, r²SCAN DFPT Γ-point phonons, permittivity and Born charges with their ground state (13 atoms, 4×4×4 k-mesh, further k-points of its own for the field's response): 18 s on 16 vCPUs (AMD EPYC).", "pydefect, finite-size charge corrections, 24 runs: 2 to 4 s each on 4 vCPUs, summing to 64 s.", "Its runs, timed or not, include those on the perfect crystal, and any on an element, but not those behind its hull of competing phases."]}}